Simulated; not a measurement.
{"formula": "Ag4CuSe4", "space_group": "P1", "property": "Bader charges", "method": {"name": "r²SCAN+rVV10, with Bader's analysis of the density", "program": "our DFT code", "known_error": "In our tests on over 100 crystals, our DFT code's and VASP's mean charges of an element differed by 0.01 e in the median, and by about 0.3 e at most, in perchlorates, where our DFT code's match a calculation with all the electrons."}, "notes": ["Sites are numbered by element in the order of the structure's list, and are given only where an element's atoms differ by 0.05 e or more.", "A Bader charge is not an oxidation state: in a salt it's usually smaller, and in an alloy it also counts how the atoms share the space.", "Our own script averages the atoms' charges, and gives any maximum of the density on a bond between two like atoms of a non-metal or metalloid to those atoms.", "Electrons between the atoms, as in an electride, count as an atom's unless the density has a maximum there."], "caution": "The crystal's structure or ground state is in some doubt; see the notes after the results.", "values": {"mean_charges_e": {"Ag": 0.34, "Cu": 0.49, "Se": -0.46}, "charges_of_unlike_sites_e": {"Ag1": 0.4, "Ag2": 0.28, "Ag3": 0.34, "Ag4": 0.33, "Se1": -0.47, "Se2": -0.42, "Se3": -0.5, "Se4": -0.45}, "mean_basin_volumes_Å3": {"Ag": 20.3, "Cu": 13.6, "Se": 25.6}}, "structure": {"cell": {"a": 4.575, "b": 6.673, "c": 6.968, "alpha": 85.18, "beta": 71.81, "gamma": 77.82}, "sites": [["Ag", "1a", 0, 0, 0], ["Ag", "1a", 0.2225, 0.5452, 0.7129], ["Ag", "1a", 0.4455, 0.8379, 0.4281], ["Ag", "1a", 0.8308, 0.3837, 0.3759], ["Cu", "1a", 0.5085, 0.5002, 1.0021], ["Se", "1a", 0.1044, 0.7091, 0.2512], ["Se", "1a", 0.5285, 0.8074, 0.7846], ["Se", "1a", 0.4948, 0.2101, 0.2335], ["Se", "1a", 0.8854, 0.284, 0.7482]], "relaxed_in": "r²SCAN+rVV10", "starting_structure": "a calculated one from the Alexandria database"}, "ground_state": {"method": "r²SCAN+rVV10", "program": "our DFT code", "energy_above_hull_meV_per_atom": 83, "magnetic_order": "none"}, "notes_on_the_results": {"notes": ["The remaining notes are on the crystal's structure and ground state.", "The crystal's relaxation moved far from the starting structure.", "Started from a learned potential's guess instead, DFT relaxes the crystal into another form, with space group P1 and 21.81 Å³ per atom, which is 14 meV per atom lower, and which the energy above the hull doesn't count."]}, "run_times": {"this_property": ["Our DFT code, r²SCAN+rVV10 single point with Bader charges (9 atoms, 539 k-points): 59 s on 16 vCPUs (AMD EPYC)."]}}